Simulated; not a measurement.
{"subject": "A step of wet etching: the Si–Sn bond of SiF₃–SnH₃, attacked in water by F⁻, with 3 further water molecules", "context": "The cluster is a free molecule that stands for one site of SiGeSn, with no lattice to hold it. The etchant is met in ammonium fluoride and buffered HF. Clusters and etchants are crossed systematically, so this needn't be a workable etch, and one step's rate isn't a film's etch rate.", "cluster_smiles": "F[Si:1](F)(F)[SnH3:2]", "etchant_smiles": "[F-:3]", "numbered_atoms": "1 is the centre, 2 leaves it, and 3 or an atom like it attacks. Protons on N, O, S and halogens are free to move, so the names are of the starting forms.", "total_charge": -1, "method": {"search": "A learned potential (OrbMol-v2), with a correction for the solvent that we fitted to DFT, searched at random for the complexes, intermediates and saddles, with protons passing directly or by way of the other molecules. It kept only paths on which the named etchant breaks the named bond, though a water may bind the centre too, and which leave the cluster's other bonds whole. So an attack by another of the molecules, on another bond or on a capping group may be faster. Most of that search ran on a quicker network that we taught to copy the potential, which then refined the lowest. All structures are closed shells, so no path by way of radicals, or of the solid's own electrons and holes, was searched.", "structures_and_vibrations": "B3LYP-D4 in PySCF, in a C-PCM continuum of water with SMD's radii (but at least 2 Å for metals), then converged the lowest candidates, followed each saddle downhill to both its ends by relaxations in short steps, and gave the vibrations, by differences of its forces. Its basis is def2-SVP on H to F, and def2-TZVP on heavier atoms without the main groups' f functions, with diffuse functions on N, chalcogens and halogens. Every structure, vibration and energy here is from DFT or beyond. ", "energies": "Final energies are single points by PySCF, in the def2-TZVPD basis with density fitting, in SMD's continuum of water at 25 °C, with SMD18's radii for Br and I and at least 2 Å for each metal. Elements past Kr have def2's scalar-relativistic core potentials, and there is no other relativity, no spin–orbit coupling and no counterpoise correction. The second continuum is C-PCM, with 1.2 times the van der Waals radii (1.32 Å for H, and at least 2.4 Å for metals) and no surface tensions. The values in a vacuum are on the same structures. There most ions with two or more negative charges don't bind their last electrons, which only the basis holds in. CCSD(T) is a composite estimate of its basis limit in a vacuum, with ωB97M-V's solvation energy added: Hartree–Fock in quadruple zeta, MP2's correlation extrapolated from triple and quadruple zeta (both by PySCF), and Psi4's DLPNO-CCSD(T) less its local MP2 in triple zeta, with its normal cut-offs, but for a tight one on pairs and looser ones on triples. The bases are jun-cc-pV(n+d)Z for H, B to F and Al to Cl, cc-pwCVnZ for the d block, and aug-cc-pwCVnZ less its highest diffuse shell for the heavier p block, with core potentials from Cu on. The d block's outer cores and the heavier p block's d shells are correlated, and other cores are frozen. On 14 small reactions of ours, the local approximation was 0.014 eV (0.6% of their mean size) from canonical CCSD(T) on average, and at most 0.04 eV (3%), and bound every complex a little too weakly.", "charges_and_bond_orders": "Charges, Wiberg's bond orders (both in intrinsic atomic orbitals) and frontier levels are ωB97M-V's in SMD. Atoms are numbered by their lines in that point's own structure, and angles are in degrees.", "free_energies": "A free energy adds to each method's energy the zero-point and thermal terms of a rigid rotor and harmonic oscillator, with Grimme's free-rotor entropy for soft modes, at 1 mol/L. Each state is the lowest arrangement that was found for it, with no symmetry number or entropy of conformers, so values are for one bond. Changes of conformer and of hydrogen bonds, the moves of protons away from an intermediate's centre or within the reactants' and products' complexes, and a metal's uptake of water are all taken to be fast.", "barriers_and_rates": "The barrier is the largest rise in free energy along the path, from the separate reactants, their complex, or any intermediate that is reached before that rise's top. B3LYP-D4, with estimated thermal terms, judges which minima off the path are so reached. But where such a minimum seemed deep enough to raise the barrier, and its way in lay within about 30 kJ/mol of that top, ωB97M-V at 25 °C settles it for all methods. Every method's barrier is along the path that is lowest by ωB97M-V, which needn't be its own lowest. Rates are Eyring's, with no tunnelling or recrossing. The continuum is that of pure water at 25 °C at every temperature, which is a rough stand-in for a hot or concentrated bath, and its own entropy is counted in the energy. Bringing molecules together costs a gas's entropy here, so a barrier from the separate reactants probably grows too fast with temperature, by roughly 15 kJ/mol in 100 K, and these rates give no reliable activation energy."}, "known_errors": "These calculations missed their check against measurements, in every method. On 31 measured rates of molecules in water, ωB97M-V's barriers are 13 kJ/mol (17%) off on average, which is over a hundredfold in rate. It orders 49 of 53 clearly different pairs of molecules' rates rightly, but its differences are about as far off as the measured ones are large. Against 19 etch rates of Si, Ge and their compounds, each taken as one site's barrier, it's 27 kJ/mol (30%) off, and orders only 16 of 21 clear pairs rightly, so it doesn't predict selectivities. Its 22 activation energies are 30 kJ/mol (51%) too low on average. No molecule tested an oxidation, fluoride's attack on Si, or any bond of Si or Ge but Si–O, and nothing tested HfO₂, ZrO₂, a low-k film or any III–V compound but AlN. In our own tests, three new searches in place of the one, with an earlier and less thorough way of following them up, moved 102 barriers by 4 kJ/mol (6%) on average, 13 of them by over 10, and by at most 26. Converging and vibrating the structures again in a triple-zeta basis on every atom moved 21 smaller cases' barriers by 1.2 kJ/mol (1.4%) on average, and by at most 4. The forces leave out the grid's response. Adding it, on a finer grid, moved 34 structures' free energies by 0.3 kJ/mol on average (0.4% of a typical barrier), and by at most 3.", "separate_reactants": {"about": "The zero of every level is the cluster alone at 1 mol/L, and the etchant together with its waters at 1 mol/L, each in the continuum.", "cluster": {"centre": "Si2", "centre's_charge": 1.6, "centre's_neighbours": [{"atoms": "Si2–Sn5", "group": "SnH₃, which leaves", "length_ang": 2.579, "bond_order": 0.9, "charge": 0.53}, {"atoms": "Si2–F1", "group": "F", "length_ang": 1.61, "bond_order": 0.64, "charge": -0.58, "hydrogen_bonds_accepted": 0, "angle_from_the_leaving_atom": 114}, {"atoms": "Si2–F3", "group": "F", "length_ang": 1.61, "bond_order": 0.64, "charge": -0.58, "hydrogen_bonds_accepted": 0, "angle_from_the_leaving_atom": 114}, {"atoms": "Si2–F4", "group": "F", "length_ang": 1.61, "bond_order": 0.64, "charge": -0.58, "hydrogen_bonds_accepted": 0, "angle_from_the_leaving_atom": 114}], "highest_filled_eV": -10.569, "lowest_empty_eV": 0.717}, "etchant_with_its_waters": {"molecules": "F⁻ + 3 H₂O", "highest_filled_eV": -11.043, "imaginary_modes_counted_as_real_per_cm": ["44i"]}}, "mechanism": "associative: the centre takes a new group, and the bond breaks afterwards", "lowest_path_found": [{"point": "held point 1", "what": "No lower saddle was found for this part, in which Si2–F6 forms. In its place this is the structure relaxed with Si2–F6 held apart, from which DFT falls to the bonded side when it's let go.", "force_left_on_that_bond_eV_per_ang": 0.11, "free_energy_at_25_C_kJ_per_mol": {"ωB97M-V": 28.2, "PBE0-D3(BJ)": 31.6, "r²SCAN-D4": 26.3, "LC-ωPBE-D3(BJ)": 31.5, "CCSD(T)": 30.9, "ωB97M-V in C-PCM": 29.6}, "energy_without_thermal_terms_by_ωB97M-V_kJ_per_mol": -28.9, "centre": "Si2", "centre's_charge": 1.59, "centre's_neighbours": [{"atoms": "Si2–Sn5", "group": "SnH₃, which leaves", "length_ang": 2.574, "bond_order": 0.9, "charge": 0.52}, {"atoms": "Si2–F1", "group": "F", "length_ang": 1.612, "bond_order": 0.64, "charge": -0.57, "hydrogen_bonds_accepted": 0, "angle_from_the_leaving_atom": 115}, {"atoms": "Si2–F3", "group": "F", "length_ang": 1.611, "bond_order": 0.64, "charge": -0.57, "hydrogen_bonds_accepted": 0, "angle_from_the_leaving_atom": 116}, {"atoms": "Si2–F4", "group": "F", "length_ang": 1.613, "bond_order": 0.64, "charge": -0.58, "hydrogen_bonds_accepted": 0, "angle_from_the_leaving_atom": 114}, {"atoms": "Si2–F6", "group": "F", "length_ang": 3.276, "bond_order": 0, "charge": -0.68, "hydrogen_bonds_accepted": 3, "angle_from_the_leaving_atom": 61}], "other_imaginary_modes_counted_as_real_per_cm": ["22i"]}, {"point": "intermediate 1", "what": "an adduct", "molecules": "SiSnH₃F₄⁻ + 3 H₂O", "free_energy_at_25_C_kJ_per_mol": {"ωB97M-V": -21.6, "PBE0-D3(BJ)": -17.2, "r²SCAN-D4": -23.4, "LC-ωPBE-D3(BJ)": -14.9, "CCSD(T)": -18.3, "ωB97M-V in C-PCM": -29.6}, "energy_without_thermal_terms_by_ωB97M-V_kJ_per_mol": -91.5, "centre": "Si2", "centre's_charge": 1.65, "centre's_neighbours": [{"atoms": "Si2–Sn5", "group": "SnH₃, which leaves", "length_ang": 2.584, "bond_order": 0.87, "charge": 0.37}, {"atoms": "Si2–F1", "group": "F", "length_ang": 1.704, "bond_order": 0.51, "charge": -0.64, "hydrogen_bonds_accepted": 0, "angle_from_the_leaving_atom": 90}, {"atoms": "Si2–F3", "group": "F", "length_ang": 1.653, "bond_order": 0.57, "charge": -0.59, "hydrogen_bonds_accepted": 1, "angle_from_the_leaving_atom": 125}, {"atoms": "Si2–F4", "group": "F", "length_ang": 1.641, "bond_order": 0.6, "charge": -0.6, "hydrogen_bonds_accepted": 0, "angle_from_the_leaving_atom": 124}, {"atoms": "Si2–F6", "group": "F", "length_ang": 1.733, "bond_order": 0.47, "charge": -0.62, "hydrogen_bonds_accepted": 1, "angle_from_the_leaving_atom": 91}]}, {"point": "saddle 1", "what": "Between the two ends of its descents, Si2–O7 forms.", "unstable_mode_per_cm": "68i", "that_mode_mostly_changes": ["Si2–O7"], "free_energy_at_25_C_kJ_per_mol": {"ωB97M-V": -7.0, "PBE0-D3(BJ)": 2.1, "r²SCAN-D4": -9.4, "LC-ωPBE-D3(BJ)": 3.6, "CCSD(T)": 1.2, "ωB97M-V in C-PCM": -20.8}, "energy_without_thermal_terms_by_ωB97M-V_kJ_per_mol": -78.3, "centre": "Si2", "centre's_charge": 1.66, "centre's_neighbours": [{"atoms": "Si2–Sn5", "group": "SnH₃, which leaves", "length_ang": 2.597, "bond_order": 0.85, "charge": 0.34}, {"atoms": "Si2–F1", "group": "F", "length_ang": 1.699, "bond_order": 0.51, "charge": -0.64, "hydrogen_bonds_accepted": 0, "angle_from_the_leaving_atom": 89}, {"atoms": "Si2–F3", "group": "F", "length_ang": 1.657, "bond_order": 0.57, "charge": -0.61, "hydrogen_bonds_accepted": 0, "angle_from_the_leaving_atom": 151}, {"atoms": "Si2–F4", "group": "F", "length_ang": 1.649, "bond_order": 0.57, "charge": -0.61, "hydrogen_bonds_accepted": 0, "angle_from_the_leaving_atom": 107}, {"atoms": "Si2–F6", "group": "F", "length_ang": 1.728, "bond_order": 0.47, "charge": -0.62, "hydrogen_bonds_accepted": 1, "angle_from_the_leaving_atom": 90}, {"atoms": "Si2–O7", "group": "OH₂", "length_ang": 2.783, "bond_order": 0.09, "charge": -0.8, "hydrogen_bonds_accepted": 0, "angle_from_the_leaving_atom": 79}]}, {"point": "intermediate 2", "what": "an adduct", "molecules": "SiSnH₅OF₄⁻ + 2 H₂O", "free_energy_at_25_C_kJ_per_mol": {"ωB97M-V": -19.8, "PBE0-D3(BJ)": -11.7, "r²SCAN-D4": -26.0, "LC-ωPBE-D3(BJ)": -9.2, "CCSD(T)": -8.2, "ωB97M-V in C-PCM": -31.1}, "energy_without_thermal_terms_by_ωB97M-V_kJ_per_mol": -96.9, "centre": "Si2", "centre's_charge": 1.7, "centre's_neighbours": [{"atoms": "Si2–Sn5", "group": "SnH₃, which leaves", "length_ang": 2.663, "bond_order": 0.75, "charge": 0.22}, {"atoms": "Si2–F1", "group": "F", "length_ang": 1.698, "bond_order": 0.5, "charge": -0.64, "hydrogen_bonds_accepted": 0, "angle_from_the_leaving_atom": 89}, {"atoms": "Si2–F3", "group": "F", "length_ang": 1.686, "bond_order": 0.52, "charge": -0.64, "hydrogen_bonds_accepted": 0, "angle_from_the_leaving_atom": 174}, {"atoms": "Si2–F4", "group": "F", "length_ang": 1.688, "bond_order": 0.52, "charge": -0.64, "hydrogen_bonds_accepted": 0, "angle_from_the_leaving_atom": 92}, {"atoms": "Si2–F6", "group": "F", "length_ang": 1.727, "bond_order": 0.47, "charge": -0.62, "hydrogen_bonds_accepted": 1, "angle_from_the_leaving_atom": 91}, {"atoms": "Si2–O7", "group": "OH₂", "length_ang": 1.96, "bond_order": 0.37, "charge": -0.7, "hydrogen_bonds_accepted": 0, "angle_from_the_leaving_atom": 90}]}, {"point": "saddle 2", "what": "Between the two ends of its descents, Si2–Sn5 breaks.", "unstable_mode_per_cm": "68i", "that_mode_mostly_changes": ["Si2–Sn5"], "free_energy_at_25_C_kJ_per_mol": {"ωB97M-V": -8.1, "PBE0-D3(BJ)": -2.9, "r²SCAN-D4": -21.1, "LC-ωPBE-D3(BJ)": 16.8, "CCSD(T)": -0.8, "ωB97M-V in C-PCM": -19.6}, "energy_without_thermal_terms_by_ωB97M-V_kJ_per_mol": -85.8, "centre": "Si2", "centre's_charge": 1.98, "centre's_neighbours": [{"atoms": "Si2–Sn5", "group": "SnH₃, which leaves", "length_ang": 3.266, "bond_order": 0.25, "charge": -0.09}, {"atoms": "Si2–F1", "group": "F", "length_ang": 1.657, "bond_order": 0.55, "charge": -0.62, "hydrogen_bonds_accepted": 0, "angle_from_the_leaving_atom": 82}, {"atoms": "Si2–F3", "group": "F", "length_ang": 1.637, "bond_order": 0.57, "charge": -0.61, "hydrogen_bonds_accepted": 0, "angle_from_the_leaving_atom": 174}, {"atoms": "Si2–F4", "group": "F", "length_ang": 1.657, "bond_order": 0.55, "charge": -0.62, "hydrogen_bonds_accepted": 0, "angle_from_the_leaving_atom": 82}, {"atoms": "Si2–F6", "group": "F", "length_ang": 1.656, "bond_order": 0.57, "charge": -0.61, "hydrogen_bonds_accepted": 0, "angle_from_the_leaving_atom": 88}, {"atoms": "Si2–O9", "group": "OH₂", "length_ang": 1.805, "bond_order": 0.48, "charge": -0.71, "hydrogen_bonds_accepted": 0, "angle_from_the_leaving_atom": 78}]}, {"point": "intermediate 3", "what": "an intermediate with the bond broken and a new group on the centre", "molecules": "SiH₂OF₄ + SnH₃⁻ + 2 H₂O", "free_energy_at_25_C_kJ_per_mol": {"ωB97M-V": -21.2, "PBE0-D3(BJ)": -23.4, "r²SCAN-D4": -44.3, "LC-ωPBE-D3(BJ)": 2.9, "CCSD(T)": -20.2, "ωB97M-V in C-PCM": -37.1}, "energy_without_thermal_terms_by_ωB97M-V_kJ_per_mol": -90.7, "centre": "Si2", "centre's_charge": 2.09, "centre's_neighbours": [{"atoms": "Si2–Sn5", "group": "SnH₃, which leaves", "length_ang": 6.465, "bond_order": 0, "charge": -0.14}, {"atoms": "Si2–F1", "group": "F", "length_ang": 1.672, "bond_order": 0.54, "charge": -0.64, "hydrogen_bonds_accepted": 0, "angle_from_the_leaving_atom": 89}, {"atoms": "Si2–F3", "group": "F", "length_ang": 1.628, "bond_order": 0.61, "charge": -0.6, "hydrogen_bonds_accepted": 0, "angle_from_the_leaving_atom": 133}, {"atoms": "Si2–F4", "group": "F", "length_ang": 1.628, "bond_order": 0.61, "charge": -0.6, "hydrogen_bonds_accepted": 0, "angle_from_the_leaving_atom": 110}, {"atoms": "Si2–F6", "group": "F", "length_ang": 1.672, "bond_order": 0.54, "charge": -0.64, "hydrogen_bonds_accepted": 0, "angle_from_the_leaving_atom": 88}, {"atoms": "Si2–O8", "group": "OH₂", "length_ang": 1.706, "bond_order": 0.59, "charge": -0.75, "hydrogen_bonds_accepted": 0, "angle_from_the_leaving_atom": 12}]}, {"point": "saddle 3", "what": "Between the two ends of its descents, H14 moves from O7 to Sn5 and H17 moves from O8 to O7.", "unstable_mode_per_cm": "1278i", "that_mode_mostly_changes": ["O7–H14", "Sn5–H14"], "free_energy_at_25_C_kJ_per_mol": {"ωB97M-V": -13.8, "PBE0-D3(BJ)": -14.3, "r²SCAN-D4": -35.6, "LC-ωPBE-D3(BJ)": 1.6, "CCSD(T)": -8.7, "ωB97M-V in C-PCM": -29.3}, "energy_without_thermal_terms_by_ωB97M-V_kJ_per_mol": -71.1, "centre": "Si2", "centre's_charge": 2.05, "centre's_neighbours": [{"atoms": "Si2–Sn5", "group": "SnH₃, which leaves", "length_ang": 5.333, "bond_order": 0, "charge": 0.11}, {"atoms": "Si2–F1", "group": "F", "length_ang": 1.64, "bond_order": 0.59, "charge": -0.61, "hydrogen_bonds_accepted": 0, "angle_from_the_leaving_atom": 80}, {"atoms": "Si2–F3", "group": "F", "length_ang": 1.64, "bond_order": 0.59, "charge": -0.61, "hydrogen_bonds_accepted": 0, "angle_from_the_leaving_atom": 163}, {"atoms": "Si2–F4", "group": "F", "length_ang": 1.695, "bond_order": 0.52, "charge": -0.65, "hydrogen_bonds_accepted": 0, "angle_from_the_leaving_atom": 91}, {"atoms": "Si2–F6", "group": "F", "length_ang": 1.69, "bond_order": 0.52, "charge": -0.65, "hydrogen_bonds_accepted": 0, "angle_from_the_leaving_atom": 91}, {"atoms": "Si2–O8", "group": "OH", "length_ang": 1.662, "bond_order": 0.69, "charge": -0.88, "hydrogen_bonds_accepted": 1, "angle_from_the_leaving_atom": 42}], "other_changing_bonds": [{"atoms": "Sn5–H14", "length_ang": 2.005, "bond_order": 0.56}, {"atoms": "O7–H14", "length_ang": 1.242, "bond_order": 0.38}, {"atoms": "O7–H17", "length_ang": 1.021, "bond_order": 0.67}, {"atoms": "O8–H17", "length_ang": 1.563, "bond_order": 0.16}]}, {"point": "the products' complex", "molecules": "SiHOF₄⁻ + SnH₄ + 2 H₂O", "free_energy_at_25_C_kJ_per_mol": {"ωB97M-V": -113.4, "PBE0-D3(BJ)": -94.6, "r²SCAN-D4": -114.2, "LC-ωPBE-D3(BJ)": -102.5, "CCSD(T)": -111.5, "ωB97M-V in C-PCM": -122.5}, "energy_without_thermal_terms_by_ωB97M-V_kJ_per_mol": -176.9, "centre": "Si2", "centre's_charge": 2.04, "centre's_neighbours": [{"atoms": "Si2–Sn5", "group": "SnH₄, which leaves", "length_ang": 4.436, "bond_order": 0, "charge": 0.64}, {"atoms": "Si2–F1", "group": "F", "length_ang": 1.689, "bond_order": 0.52, "charge": -0.65, "hydrogen_bonds_accepted": 0}, {"atoms": "Si2–F3", "group": "F", "length_ang": 1.641, "bond_order": 0.58, "charge": -0.61, "hydrogen_bonds_accepted": 0}, {"atoms": "Si2–F4", "group": "F", "length_ang": 1.641, "bond_order": 0.59, "charge": -0.61, "hydrogen_bonds_accepted": 0}, {"atoms": "Si2–F6", "group": "F", "length_ang": 1.726, "bond_order": 0.48, "charge": -0.63, "hydrogen_bonds_accepted": 1}, {"atoms": "Si2–O8", "group": "OH", "length_ang": 1.645, "bond_order": 0.75, "charge": -0.94, "hydrogen_bonds_accepted": 0}]}], "barrier": {"at_25_C_kJ_per_mol": {"ωB97M-V": 28.2, "PBE0-D3(BJ)": 31.6, "r²SCAN-D4": 26.3, "LC-ωPBE-D3(BJ)": 31.7, "CCSD(T)": 30.9, "ωB97M-V in C-PCM": 29.6}, "range_over_the_methods_kJ_per_mol": 5.4, "that_range_as_percent_of_ωB97M-V's_barrier": 19, "by_ωB97M-V_it_runs": "from the separate reactants to held point 1", "its_parts_by_ωB97M-V_kJ_per_mol": {"energy_in_a_vacuum": -70.1, "the_continuum": 41.2, "zero_point_energy": 4.9, "thermal_enthalpy": 1.2, "minus_T_times_entropy": 50.9}, "the_same_rise_by_the_structures'_B3LYP-D4_kJ_per_mol": 32.4}, "rates": [{"celsius": 25, "barrier_by_ωB97M-V_kJ_per_mol": 28.2, "log10_of_the_rate_per_second_with_1_mol_per_L_of_etchant": {"ωB97M-V": 7.9, "PBE0-D3(BJ)": 7.3, "r²SCAN-D4": 8.2, "LC-ωPBE-D3(BJ)": 7.2, "CCSD(T)": 7.4, "ωB97M-V in C-PCM": 7.6}, "log10_of_the_dilute_rate_constant_from_the_separate_reactants_by_ωB97M-V_L_per_mol_s": 7.9}, {"celsius": 80, "barrier_by_ωB97M-V_kJ_per_mol": 37.9, "log10_of_the_rate_per_second_with_1_mol_per_L_of_etchant": {"ωB97M-V": 7.3, "PBE0-D3(BJ)": 6.8, "r²SCAN-D4": 7.5, "LC-ωPBE-D3(BJ)": 6.8, "CCSD(T)": 6.9, "ωB97M-V in C-PCM": 7.1}}], "another_path": {"mechanism": "associative: the centre takes a new group, and the bond breaks afterwards", "points": ["held point 1", "intermediate 1", "saddle 1", "intermediate 2", {"point": "saddle 4", "what": "Between the two ends of its descents, Si2–Sn5 breaks and H18 moves from O9 to O7.", "unstable_mode_per_cm": "71i", "that_mode_mostly_changes": ["Si2–Sn5", "O9–H18"], "free_energy_at_25_C_kJ_per_mol": {"ωB97M-V": 7.7, "PBE0-D3(BJ)": 9.9, "r²SCAN-D4": -10.0, "LC-ωPBE-D3(BJ)": 29.7, "CCSD(T)": 20.8, "ωB97M-V in C-PCM": -1.1}, "energy_without_thermal_terms_by_ωB97M-V_kJ_per_mol": -67.7, "centre": "Si2", "centre's_charge": 1.95, "centre's_neighbours": [{"atoms": "Si2–Sn5", "group": "SnH₃, which leaves", "length_ang": 3.214, "bond_order": 0.28, "charge": -0.1}, {"atoms": "Si2–F1", "group": "F", "length_ang": 1.667, "bond_order": 0.56, "charge": -0.62, "hydrogen_bonds_accepted": 0, "angle_from_the_leaving_atom": 83}, {"atoms": "Si2–F3", "group": "F", "length_ang": 1.676, "bond_order": 0.53, "charge": -0.63, "hydrogen_bonds_accepted": 0, "angle_from_the_leaving_atom": 84}, {"atoms": "Si2–F4", "group": "F", "length_ang": 1.65, "bond_order": 0.56, "charge": -0.62, "hydrogen_bonds_accepted": 0, "angle_from_the_leaving_atom": 180}, {"atoms": "Si2–F6", "group": "F", "length_ang": 1.685, "bond_order": 0.51, "charge": -0.61, "hydrogen_bonds_accepted": 1, "angle_from_the_leaving_atom": 84}, {"atoms": "Si2–O9", "group": "OH", "length_ang": 1.746, "bond_order": 0.56, "charge": -0.81, "hydrogen_bonds_accepted": 1, "angle_from_the_leaving_atom": 82}], "other_changing_bonds": [{"atoms": "O7–H18", "length_ang": 1.103, "bond_order": 0.53}, {"atoms": "O9–H18", "length_ang": 1.342, "bond_order": 0.3}]}, {"point": "intermediate 4", "what": "an intermediate with the bond broken and a new group on the centre", "molecules": "SiHOF₄⁻ + SnH₃⁻ + H₃O⁺ + H₂O", "free_energy_at_25_C_kJ_per_mol": {"ωB97M-V": -16.2, "PBE0-D3(BJ)": -17.6, "r²SCAN-D4": -39.2, "LC-ωPBE-D3(BJ)": 10.7, "CCSD(T)": -13.1, "ωB97M-V in C-PCM": -24.8}, "energy_without_thermal_terms_by_ωB97M-V_kJ_per_mol": -95.6, "centre": "Si2", "centre's_charge": 2.06, "centre's_neighbours": [{"atoms": "Si2–Sn5", "group": "SnH₃, which leaves", "length_ang": 5.4, "bond_order": 0, "charge": -0.11}, {"atoms": "Si2–F1", "group": "F", "length_ang": 1.632, "bond_order": 0.6, "charge": -0.6, "hydrogen_bonds_accepted": 0, "angle_from_the_leaving_atom": 63}, {"atoms": "Si2–F3", "group": "F", "length_ang": 1.687, "bond_order": 0.53, "charge": -0.65, "hydrogen_bonds_accepted": 0, "angle_from_the_leaving_atom": 104}, {"atoms": "Si2–F4", "group": "F", "length_ang": 1.632, "bond_order": 0.6, "charge": -0.6, "hydrogen_bonds_accepted": 0, "angle_from_the_leaving_atom": 166}, {"atoms": "Si2–F6", "group": "F", "length_ang": 1.697, "bond_order": 0.5, "charge": -0.62, "hydrogen_bonds_accepted": 1, "angle_from_the_leaving_atom": 76}, {"atoms": "Si2–O7", "group": "OH", "length_ang": 1.676, "bond_order": 0.67, "charge": -0.86, "hydrogen_bonds_accepted": 1, "angle_from_the_leaving_atom": 61}]}, {"point": "saddle 5", "what": "Between the two ends of its descents, H16 moves from O8 to O7.", "unstable_mode_per_cm": "210i", "that_mode_mostly_changes": ["O8–H16", "O7–H16"], "free_energy_at_25_C_kJ_per_mol": {"ωB97M-V": -13.5, "PBE0-D3(BJ)": -16.2, "r²SCAN-D4": -37.6, "LC-ωPBE-D3(BJ)": 11.3, "CCSD(T)": -13.0, "ωB97M-V in C-PCM": -19.6}, "energy_without_thermal_terms_by_ωB97M-V_kJ_per_mol": -74.4, "centre": "Si2", "centre's_charge": 2.08, "centre's_neighbours": [{"atoms": "Si2–Sn5", "group": "SnH₃, which leaves", "length_ang": 5.411, "bond_order": 0, "charge": -0.08}, {"atoms": "Si2–F1", "group": "F", "length_ang": 1.626, "bond_order": 0.61, "charge": -0.6, "hydrogen_bonds_accepted": 0, "angle_from_the_leaving_atom": 125}, {"atoms": "Si2–F3", "group": "F", "length_ang": 1.626, "bond_order": 0.61, "charge": -0.6, "hydrogen_bonds_accepted": 0, "angle_from_the_leaving_atom": 114}, {"atoms": "Si2–F4", "group": "F", "length_ang": 1.686, "bond_order": 0.52, "charge": -0.62, "hydrogen_bonds_accepted": 1, "angle_from_the_leaving_atom": 71}, {"atoms": "Si2–F6", "group": "F", "length_ang": 1.669, "bond_order": 0.54, "charge": -0.64, "hydrogen_bonds_accepted": 0, "angle_from_the_leaving_atom": 106}, {"atoms": "Si2–O7", "group": "OH₂", "length_ang": 1.701, "bond_order": 0.59, "charge": -0.74, "hydrogen_bonds_accepted": 0, "angle_from_the_leaving_atom": 19}], "other_changing_bonds": [{"atoms": "O7–H16", "length_ang": 1.141, "bond_order": 0.47}, {"atoms": "O8–H16", "length_ang": 1.28, "bond_order": 0.35}]}, "intermediate 3", "saddle 3", "the products' complex"], "barrier_at_25_C_kJ_per_mol": {"ωB97M-V": 29.3, "PBE0-D3(BJ)": 31.6, "r²SCAN-D4": 26.3, "LC-ωPBE-D3(BJ)": 44.6, "CCSD(T)": 39.1, "ωB97M-V in C-PCM": 30.0}}, "ways_into_side_wells": [{"from": "the reactants' complex", "to": "an adduct", "point": "held point 2", "what": "No lower saddle was found for this part, in which Si2–O8 forms. In its place this is the structure relaxed with Si2–F6 held apart, from which DFT falls to this part's other end when it's let go. But that descent doesn't close the held bond, and stops with those atoms still 3.68 Å apart.", "force_left_on_that_bond_eV_per_ang": 0.07, "free_energy_at_25_C_kJ_per_mol": {"ωB97M-V": 34.0, "PBE0-D3(BJ)": 37.5, "r²SCAN-D4": 32.3, "LC-ωPBE-D3(BJ)": 38.8, "CCSD(T)": 39.6, "ωB97M-V in C-PCM": 31.3}, "energy_without_thermal_terms_by_ωB97M-V_kJ_per_mol": -28.7, "centre": "Si2", "centre's_charge": 1.57, "centre's_neighbours": [{"atoms": "Si2–Sn5", "group": "SnH₃, which leaves", "length_ang": 2.567, "bond_order": 0.91, "charge": 0.51}, {"atoms": "Si2–F1", "group": "F", "length_ang": 1.613, "bond_order": 0.63, "charge": -0.58, "hydrogen_bonds_accepted": 0, "angle_from_the_leaving_atom": 121}, {"atoms": "Si2–F3", "group": "F", "length_ang": 1.633, "bond_order": 0.6, "charge": -0.6, "hydrogen_bonds_accepted": 0, "angle_from_the_leaving_atom": 106}, {"atoms": "Si2–F4", "group": "F", "length_ang": 1.618, "bond_order": 0.62, "charge": -0.57, "hydrogen_bonds_accepted": 1, "angle_from_the_leaving_atom": 120}, {"atoms": "Si2–F6", "group": "F", "length_ang": 4.478, "bond_order": 0, "charge": -0.71, "hydrogen_bonds_accepted": 3, "angle_from_the_leaving_atom": 72}]}, {"from": "an adduct", "to": "an adduct", "point": "saddle 6", "what": "Between the two ends of its descents, H16 moves from O8 to O9 and H17 moves from O9 to F6.", "unstable_mode_per_cm": "334i", "that_mode_mostly_changes": ["O9–H16", "O8–H16"], "free_energy_at_25_C_kJ_per_mol": {"ωB97M-V": 28.9, "PBE0-D3(BJ)": 21.7, "r²SCAN-D4": 10.6, "LC-ωPBE-D3(BJ)": 26.3, "CCSD(T)": 40.2, "ωB97M-V in C-PCM": 12.6}, "energy_without_thermal_terms_by_ωB97M-V_kJ_per_mol": -37.1, "centre": "Si2", "centre's_charge": 1.62, "centre's_neighbours": [{"atoms": "Si2–Sn5", "group": "SnH₃, which leaves", "length_ang": 2.582, "bond_order": 0.87, "charge": 0.39}, {"atoms": "Si2–F1", "group": "F", "length_ang": 1.711, "bond_order": 0.49, "charge": -0.65, "hydrogen_bonds_accepted": 0, "angle_from_the_leaving_atom": 90}, {"atoms": "Si2–F3", "group": "F", "length_ang": 1.706, "bond_order": 0.49, "charge": -0.65, "hydrogen_bonds_accepted": 0, "angle_from_the_leaving_atom": 92}, {"atoms": "Si2–F4", "group": "F", "length_ang": 1.645, "bond_order": 0.59, "charge": -0.6, "hydrogen_bonds_accepted": 0, "angle_from_the_leaving_atom": 121}, {"atoms": "Si2–O8", "group": "OH₂", "length_ang": 1.709, "bond_order": 0.6, "charge": -0.76, "hydrogen_bonds_accepted": 0, "angle_from_the_leaving_atom": 125}], "other_changing_bonds": [{"atoms": "F6–H17", "length_ang": 1.413, "bond_order": 0.21}, {"atoms": "O8–H16", "length_ang": 1.126, "bond_order": 0.49}, {"atoms": "O9–H16", "length_ang": 1.307, "bond_order": 0.34}, {"atoms": "O9–H17", "length_ang": 1.044, "bond_order": 0.63}]}, {"from": "intermediate 2", "to": "an adduct", "point": "saddle 7", "what": "Between the two ends of its descents, Si2–F6 breaks, H14 moves from O8 to O7, H17 moves from O7 to O9 and H18 moves from O9 to F6.", "unstable_mode_per_cm": "237i", "that_mode_mostly_changes": ["F6–H18", "O9–H18", "Si2–F6"], "free_energy_at_25_C_kJ_per_mol": {"ωB97M-V": 32.0, "PBE0-D3(BJ)": 36.5, "r²SCAN-D4": 18.8, "LC-ωPBE-D3(BJ)": 41.0, "CCSD(T)": 50.0, "ωB97M-V in C-PCM": 16.6}, "energy_without_thermal_terms_by_ωB97M-V_kJ_per_mol": -39.0, "centre": "Si2", "centre's_charge": 1.66, "centre's_neighbours": [{"atoms": "Si2–Sn5", "group": "SnH₃, which leaves", "length_ang": 2.634, "bond_order": 0.79, "charge": 0.29}, {"atoms": "Si2–F1", "group": "F", "length_ang": 1.707, "bond_order": 0.5, "charge": -0.64, "hydrogen_bonds_accepted": 0, "angle_from_the_leaving_atom": 89}, {"atoms": "Si2–F3", "group": "F", "length_ang": 1.676, "bond_order": 0.53, "charge": -0.63, "hydrogen_bonds_accepted": 0, "angle_from_the_leaving_atom": 97}, {"atoms": "Si2–F4", "group": "F", "length_ang": 1.696, "bond_order": 0.5, "charge": -0.64, "hydrogen_bonds_accepted": 0, "angle_from_the_leaving_atom": 89}, {"atoms": "Si2–F6", "group": "F", "length_ang": 2.204, "bond_order": 0.2, "charge": -0.57, "hydrogen_bonds_accepted": 1, "angle_from_the_leaving_atom": 80}, {"atoms": "Si2–O8", "group": "OH", "length_ang": 1.72, "bond_order": 0.62, "charge": -0.88, "hydrogen_bonds_accepted": 1, "angle_from_the_leaving_atom": 165}], "other_changing_bonds": [{"atoms": "F6–H18", "length_ang": 1.154, "bond_order": 0.39}, {"atoms": "O9–H17", "length_ang": 1.021, "bond_order": 0.66}, {"atoms": "O9–H18", "length_ang": 1.196, "bond_order": 0.43}]}, {"from": "intermediate 4", "to": "an intermediate with the bond broken and a new group on the centre", "point": "saddle 8", "what": "Between the two ends of its descents, Si2–O8 forms and H15 moves from O9 to O7.", "unstable_mode_per_cm": "78i", "that_mode_mostly_changes": ["Si2–O8"], "free_energy_at_25_C_kJ_per_mol": {"ωB97M-V": -6.8, "PBE0-D3(BJ)": -6.7, "r²SCAN-D4": -29.6, "LC-ωPBE-D3(BJ)": 20.3, "CCSD(T)": -5.8, "ωB97M-V in C-PCM": -17.2}, "energy_without_thermal_terms_by_ωB97M-V_kJ_per_mol": -74.8, "centre": "Si2", "centre's_charge": 2.08, "centre's_neighbours": [{"atoms": "Si2–Sn5", "group": "SnH₃, which leaves", "length_ang": 5.197, "bond_order": 0, "charge": -0.06}, {"atoms": "Si2–F1", "group": "F", "length_ang": 1.666, "bond_order": 0.55, "charge": -0.63, "hydrogen_bonds_accepted": 0, "angle_from_the_leaving_atom": 64}, {"atoms": "Si2–F3", "group": "F", "length_ang": 1.621, "bond_order": 0.61, "charge": -0.6, "hydrogen_bonds_accepted": 0, "angle_from_the_leaving_atom": 128}, {"atoms": "Si2–F4", "group": "F", "length_ang": 1.665, "bond_order": 0.55, "charge": -0.63, "hydrogen_bonds_accepted": 0, "angle_from_the_leaving_atom": 108}, {"atoms": "Si2–F6", "group": "F", "length_ang": 1.632, "bond_order": 0.61, "charge": -0.6, "hydrogen_bonds_accepted": 0, "angle_from_the_leaving_atom": 114}, {"atoms": "Si2–O7", "group": "OH₂", "length_ang": 1.733, "bond_order": 0.55, "charge": -0.71, "hydrogen_bonds_accepted": 0, "angle_from_the_leaving_atom": 30}, {"atoms": "Si2–O8", "group": "OH₂", "length_ang": 3.276, "bond_order": 0.03, "charge": -0.81, "hydrogen_bonds_accepted": 0, "angle_from_the_leaving_atom": 53}], "other_changing_bonds": [{"atoms": "O7–H15", "length_ang": 1.056, "bond_order": 0.58}, {"atoms": "O9–H15", "length_ang": 1.444, "bond_order": 0.23}]}], "net_reaction": {"about": "That bond's reaction with the neutral reagent, between separate molecules in the continuum with no explicit water, each at 1 mol/L but for water, which is pure. Against eight measured equilibria, ωB97M-V's net reactions are 28 kJ/mol (109%) too favourable for the four in which HF replaces a borate's OH, and 6 (47%) off on average for the rest. Against the NBS tables (Wagman et al., J. Phys. Chem. Ref. Data 11, Suppl. 2, 1982), ωB97M-V in SMD hydrates a lone HF 14 kJ/mol (43%) too weakly, and a water 4 kJ/mol (16%) too strongly, which by itself makes the side with HF too high.", "smiles": "F + F[Si](F)(F)[SnH3] >> F[Si](F)(F)F + [SnH4]", "free_energy_at_25_C_kJ_per_mol": {"ωB97M-V": -107.1, "PBE0-D3(BJ)": -94.0, "r²SCAN-D4": -113.9, "LC-ωPBE-D3(BJ)": -97.9, "CCSD(T)": -111.3, "ωB97M-V in C-PCM": -114.9}, "energy_without_thermal_terms_by_ωB97M-V_kJ_per_mol": -98.9}, "other_saddles_or_held_points": {"about": "These are the structures' own B3LYP-D4 energies, with no thermal terms, above the separate reactants. None is on the paths above.", "list": [{"between": ["the products' complex", "intermediate 4"], "is_a_saddle": true, "energy_kJ_per_mol": -62.8, "changing_bonds_ang": ["Sn–H 1.99", "O–H 1.26"]}, {"between": ["the products' complex", "an intermediate with the bond broken and a new group on the centre"], "is_a_saddle": true, "energy_kJ_per_mol": -56.7, "changing_bonds_ang": ["Sn–H 1.96", "O–H 1.29"]}, {"between": ["an adduct", "an adduct"], "is_a_saddle": true, "energy_kJ_per_mol": -18.1, "changing_bonds_ang": ["Si–F 2.18", "F–H 1.15", "O–H 1.20"]}, {"between": ["intermediate 2", "an adduct"], "is_a_saddle": true, "energy_kJ_per_mol": -16.9, "changing_bonds_ang": ["O–H 1.46", "O–H 3.23", "O–H 1.05"]}]}, "starts_in_the_search": 7806, "doubts": ["Some of these results are doubtful; see the notes after them."], "series": ["MF₃–M′H₃, in which what changes is the elements M and M′", "SiF₃–SnH₃ with each etchant"], "structures_ang": {"the separate cluster": ["F 1.428 -1.895 -0.306", "Si 1.180 -0.327 -0.040", "F 2.034 0.405 -1.192", "F 2.000 -0.024 1.311", "Sn -1.304 0.361 0.045", "H -2.051 -0.319 -1.328", "H -1.344 2.065 0.016", "H -1.942 -0.267 1.495"], "held point 1": ["F -1.780 -1.195 -1.647", "Si -2.156 -0.145 -0.484", "F -1.916 1.296 -1.162", "F -3.763 -0.251 -0.397", "Sn -0.978 -0.533 1.772", "F 1.104 0.129 -0.321", "O 2.957 -0.320 1.447", "O 1.181 -1.216 -2.538", "O 0.807 2.689 -0.650", "H 0.053 -1.881 1.643", "H -2.250 -0.897 2.869", "H -0.204 0.899 2.261", "H 2.239 -0.155 0.776", "H 2.497 -0.732 2.193", "H 0.261 -1.483 -2.676", "H 1.156 -0.700 -1.684", "H 0.921 1.706 -0.525", "H -0.130 2.788 -0.876"], "intermediate 1": ["F 2.487 -1.845 0.123", "Si 1.577 -0.867 -0.934", "F 2.233 0.486 -0.247", "F 2.469 -1.378 -2.213", "Sn -0.593 -2.029 -0.146", "F 0.671 0.159 -1.998", "O 1.263 1.720 2.182", "O -1.435 1.403 1.568", "O -1.378 1.785 -1.158", "H -0.929 -1.703 1.512", "H -0.469 -3.743 -0.273", "H -1.995 -1.564 -1.030", "H 1.695 1.324 1.407", "H 0.301 1.621 1.991", "H -1.455 1.512 0.585", "H -1.595 0.457 1.711", "H -0.663 1.208 -1.497", "H -2.185 1.454 -1.581"], "saddle 1": ["F 2.533 -1.782 0.496", "Si 1.682 -0.881 -0.666", "F 2.869 0.273 -0.610", "F 2.170 -1.801 -1.945", "Sn -0.531 -1.905 0.228", "F 0.769 0.204 -1.654", "O 1.128 0.809 1.474", "O -1.522 1.622 1.377", "O -1.314 1.944 -1.338", "H -0.693 -3.581 -0.190", "H -1.983 -1.175 -0.359", "H -0.679 -1.881 1.948", "H 1.634 1.571 1.155", "H 0.189 1.116 1.478", "H -2.051 0.828 1.544", "H -1.551 1.742 0.396", "H -0.585 1.308 -1.494", "H -2.065 1.590 -1.839"], "intermediate 2": ["F 2.361 -1.621 0.713", "Si 1.641 -0.563 -0.404", "F 3.088 0.290 -0.545", "F 1.991 -1.567 -1.715", "Sn -0.689 -1.776 0.036", "F 0.879 0.598 -1.431", "O 1.290 0.643 1.101", "O -1.103 1.627 1.392", "O -1.624 1.662 -1.285", "H -0.588 -3.520 0.015", "H -1.987 -1.496 -1.098", "H -1.506 -1.506 1.556", "H 1.915 1.389 1.132", "H 0.357 1.034 1.212", "H -1.625 0.913 1.793", "H -1.423 1.678 0.455", "H -0.737 1.273 -1.442", "H -2.240 0.939 -1.486"], "saddle 2": ["F -0.530 1.920 1.354", "Si 0.604 1.867 0.147", "F 0.232 3.295 -0.563", "F 1.740 1.368 -0.950", "Sn 1.100 -1.128 1.352", "F 1.783 2.400 1.181", "O -2.452 -0.435 0.449", "O 0.224 -1.079 -2.277", "O -0.583 0.871 -0.780", "H 1.297 -2.274 -0.033", "H -0.505 -1.840 1.786", "H 1.986 -2.191 2.485", "H -3.004 0.081 1.059", "H -1.895 -0.998 1.028", "H 0.905 -0.851 -2.929", "H 0.688 -1.620 -1.603", "H -0.230 0.169 -1.429", "H -1.360 0.446 -0.277"], "intermediate 3": ["F 0.647 1.895 -2.373", "Si -0.519 2.303 -1.247", "F 0.213 3.729 -0.965", "F -1.673 2.273 -2.395", "Sn 0.126 -3.587 1.338", "F -1.661 2.625 -0.070", "O -1.096 0.149 1.793", "O -0.094 0.900 -0.375", "O 1.711 -0.733 -0.974", "H -0.096 -2.148 2.428", "H -0.942 -2.829 0.098", "H 1.582 -2.794 0.590", "H -0.719 -0.744 2.002", "H -0.822 0.721 2.529", "H -0.530 0.616 0.538", "H 1.613 -1.520 -0.377", "H 0.660 0.230 -0.666", "H 1.601 -1.085 -1.873"], "saddle 3": ["F -0.332 3.017 0.313", "Si -0.074 2.005 1.578", "F 0.104 2.689 3.057", "F 1.596 2.148 1.330", "Sn -0.414 -1.514 -2.415", "F -1.743 1.918 1.833", "O -1.936 -1.086 0.413", "O -0.027 0.356 1.372", "O 2.164 -0.929 0.437", "H -0.454 -2.990 -3.370", "H 1.344 -1.416 -2.211", "H -0.560 -0.356 -3.730", "H -2.725 -0.532 0.273", "H -1.442 -1.283 -0.709", "H 0.831 -0.048 1.076", "H 2.967 -0.387 0.398", "H -1.235 -0.489 0.855", "H 1.937 -1.102 -0.498"], "the products' complex": ["F -2.521 -0.808 -2.086", "Si -0.909 -1.114 -1.689", "F -1.404 -2.016 -0.412", "F -0.715 -1.907 -3.112", "Sn -1.322 0.957 2.212", "F 0.714 -1.549 -1.292", "O 2.155 -0.716 0.868", "O -0.603 0.497 -1.554", "O 1.833 1.520 -0.750", "H -1.845 1.486 3.756", "H -2.685 0.640 1.229", "H -0.406 -0.478 2.403", "H 2.515 1.479 -1.437", "H 1.536 -0.606 1.607", "H -0.350 2.169 1.498", "H 0.306 0.786 -1.304", "H 1.622 -1.154 0.171", "H 2.079 0.814 -0.108"], "saddle 4": ["F 2.179 2.073 0.110", "Si 1.895 0.431 0.149", "F 2.686 0.251 -1.318", "F 3.184 0.030 1.098", "Sn -0.623 1.222 -1.685", "F 0.818 0.659 1.425", "O -0.959 -1.983 0.701", "O -1.927 0.210 1.576", "O 1.224 -1.170 -0.040", "H -2.232 1.381 -0.872", "H -1.256 0.035 -2.872", "H -0.943 2.622 -2.762", "H -0.844 -2.619 1.428", "H -1.444 -1.154 1.083", "H -1.034 0.588 1.708", "H -2.238 0.659 0.761", "H 1.481 -1.605 -0.868", "H 0.034 -1.629 0.379"], "intermediate 4": ["F -0.814 2.028 -1.571", "Si -0.049 2.368 -0.171", "F 1.143 3.210 -1.019", "F -0.491 3.741 0.592", "Sn 0.356 -2.683 -2.038", "F -1.252 1.523 0.676", "O 1.102 1.350 0.500", "O -1.705 -1.158 1.086", "O 0.802 -1.056 1.370", "H 0.421 -0.886 -2.153", "H -1.200 -2.580 -1.102", "H 1.326 -2.617 -0.484", "H 2.013 1.531 0.219", "H -1.790 -0.214 0.838", "H 0.970 -0.100 1.044", "H -1.681 -1.647 0.231", "H 1.088 -1.667 0.615", "H -0.240 -1.145 1.366"], "saddle 5": ["F 1.660 -0.918 -2.734", "Si 0.231 -0.383 -2.175", "F -0.836 0.178 -3.265", "F 0.867 1.167 -1.989", "Sn -0.689 1.328 2.875", "F -0.423 -1.916 -2.268", "O -0.122 -0.399 -0.510", "O -1.102 -2.047 0.955", "O 2.608 1.965 0.095", "H -0.754 -0.494 2.967", "H -2.191 1.334 1.877", "H 0.310 1.228 1.344", "H -1.052 -1.517 1.798", "H 0.077 0.357 0.117", "H 2.156 1.736 -0.737", "H -0.609 -1.229 0.103", "H 1.920 1.784 0.763", "H -2.051 -2.176 0.781"], "held point 2": ["F 2.724 0.306 -1.821", "Si 1.118 0.410 -1.922", "F 0.982 0.941 -3.460", "F 0.545 -1.091 -2.120", "Sn -0.178 2.090 -0.476", "F -0.330 -1.765 1.715", "O -1.386 0.168 3.092", "O 1.482 -0.486 0.410", "O -1.742 -2.195 -0.439", "H -1.458 1.254 0.280", "H -0.798 3.316 -1.498", "H 0.884 2.761 0.677", "H -1.525 0.869 2.437", "H -0.986 -0.579 2.564", "H 0.779 -1.003 0.910", "H 2.261 -1.062 0.396", "H -1.148 -1.891 -1.142", "H -1.221 -2.044 0.396"], "saddle 6": ["F 0.790 -0.393 2.089", "Si 1.223 -0.837 0.494", "F 1.605 -1.198 -1.128", "F 2.803 -0.507 0.814", "Sn 0.257 -3.200 0.879", "F -1.451 3.252 -1.250", "O -1.030 2.330 1.093", "O 0.340 0.512 -0.073", "O -0.075 1.487 -2.250", "H 0.770 -4.372 -0.277", "H 0.663 -3.838 2.428", "H -1.466 -3.200 0.819", "H -0.178 1.153 0.534", "H -1.865 2.012 1.469", "H -0.625 0.920 -2.813", "H 0.197 0.869 -1.131", "H -0.689 2.258 -1.904", "H -1.269 2.753 0.207"], "saddle 7": ["F 0.170 1.449 2.037", "Si -0.627 0.915 0.625", "F -1.778 2.134 0.637", "F -1.220 0.157 -0.771", "Sn -1.979 -0.803 2.095", "F 0.812 -0.751 0.702", "O 1.530 0.671 -2.591", "O 0.548 1.700 -0.354", "O 1.446 -1.609 -1.392", "H -3.552 -0.307 2.673", "H -1.215 -1.321 3.575", "H -2.353 -2.328 1.336", "H 2.330 -2.011 -1.344", "H 1.132 1.130 -1.794", "H 1.216 2.173 0.163", "H 0.882 0.773 -3.304", "H 1.524 -0.777 -1.977", "H 1.135 -1.194 -0.315"], "saddle 8": ["F -0.366 2.005 -1.657", "Si -0.141 2.204 -0.018", "F 0.785 3.524 -0.187", "F 0.034 2.147 1.637", "Sn 0.672 -2.575 -1.891", "F -1.716 2.598 0.154", "O 0.792 0.746 -0.062", "O -1.999 -0.441 0.514", "O 1.235 -0.929 1.725", "H 1.033 -0.782 -1.954", "H -0.959 -2.218 -1.191", "H 1.373 -2.684 -0.215", "H 0.843 0.161 -0.890", "H 0.451 -1.091 2.276", "H 0.964 0.122 0.773", "H -1.564 -1.053 -0.118", "H 1.275 -1.698 1.104", "H -2.713 -0.038 -0.001"]}, "notes_on_the_results": {"doubts": ["The highest point of the climb is held point 1, and no saddle, so the barrier is only a rough one."]}, "run_times": ["search by a learned potential (OrbMol-v2) plus a model of solvation, 4 runs (10 to 18 atoms): 97 to 1,269 s each on 16 vCPUs (AMD EPYC, Intel Xeon).", "convergence of saddles, with the descents to their ends, by B3LYP-D4 in C-PCM water, in PySCF, 16 runs (18 atoms): 264 to 1,064 s each on 8 vCPUs (AMD EPYC, Intel Xeon).", "relaxation of the lowest candidates by B3LYP-D4 in C-PCM water, in PySCF, 6 runs (18 atoms): 283 to 1,202 s each on 8 vCPUs (AMD EPYC).", "vibrations by B3LYP-D4 in C-PCM water, in PySCF, 15 runs (18 atoms): 206 to 645 s each on 16 vCPUs (AMD EPYC, Intel Xeon).", "def2-TZVPD single points in PySCF, in four functionals in SMD water, and in ωB97M-V also in C-PCM and a vacuum, 24 runs (2 to 18 atoms): 11 to 518 s each on 4 vCPUs (AMD EPYC, Intel Xeon).", "search by a learned potential (OrbMol-v2) plus a model of solvation, 4 runs (2 to 8 atoms): 11 to 125 s each on 4 vCPUs (AMD EPYC, Intel Xeon).", "relaxation of the lowest candidates by B3LYP-D4 in C-PCM water, in PySCF, 5 runs (2 to 10 atoms): 12 to 202 s each on 4 vCPUs (AMD EPYC, Intel Xeon).", "vibrations by B3LYP-D4 in C-PCM water, in PySCF, 5 runs (2 to 10 atoms): 7 to 132 s each on 4 vCPUs (AMD EPYC, Intel Xeon)."]}